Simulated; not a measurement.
{"series": "on β-Si₃N₄(0001) with 6.0 NH₂ and 6.0 NH per nm²: first TiL₄ binds at N–H and loses L as HL; and in this step the grafted group loses L as HL to another N–H", "what_changes": "the ligand L", "about": "These values are gathered from the members' own records, and the series may have further members that aren't given here. A pair of members is compared in the methods that have both. The methods disagree on it if two put it in opposite orders, each by more than any stated margin, and it's otherwise too close to tell if one is within that margin. Signs are counted likewise. A percentage is null where the mean size is within the margin. Agreement between methods doesn't show that they're right.", "quantities": [{"quantity": "the barrier from the lowest earlier minimum on the surface to the saddle, in eV", "methods_and_checks": ["Plane-wave PAW DFT on slabs in VASP 6.6.1, with no zero-point terms. A learned potential proposed the structures, r²SCAN+rVV10 converged them, and any other method is a single point on those. This sort of step missed our check against measurements. Against 4 measured apparent activation energies, of silanes with silica's OH and of water with Al–CH₃, with zero-point terms added, r²SCAN+rVV10 was off by 0.27 eV on average (31% of their mean size), and too low in 2. On the same structures the error was 0.26 eV (30%) in HSE06-D3(BJ), 0.28 eV (33%) in rev-vdW-DF2, 0.48 eV (56%) in RPBE. Of 5 differences over 0.3 eV between those cases, r²SCAN+rVV10 had the right sign in 3, and was off by 0.45 eV (55%) on average. One reference was measured in supercritical CO₂, and one is our slope through two measured rates. No barrier of a metal precursor, or on a nitride, was checked. As a rough test of energies, one molecule's ligand exchanges in r²SCAN+rVV10 released this share of a whole cycle's measured heat, which includes the film's condensation: 72% for Al₂O₃. These checks, and any counts of repeated searches, are from calculations in our DFT code, another code. On our DFT code's structures for 81 cases, VASP's barriers and energies differed from that code's by a mean 0.016 eV in r²SCAN+rVV10 (1.4% of their mean size), by 0.009 eV or less in HSE06-D3(BJ) and RPBE (under 1%), and by 0.031 eV in rev-vdW-DF2 (3%). In the 38 quickest of 64 cases that were repeated whole, r²SCAN+rVV10's values differed by a median 0.013 eV (1%). But three of those searches ended with another path or site, and had values up to fourfold, or 1.5 eV, apart. RPBE has no dispersion term, so can put a state that dispersion binds, as it does a large adsorbed molecule, far too high. The methods' agreement is therefore also counted without it. A value “on a cluster” is a hybrid's on the slab, corrected to the named method on a cluster that is cut from it, and so isn't independent of that hybrid's."], "members": [{"member": "NMe₂", "note": "Its own record lists a doubt. Its step draws two distant sites together, and its energies may be far lower at a closer pair.", "r²SCAN+rVV10": 1.15, "HSE06-D3(BJ)": 1.24, "rev-vdW-DF2": 1.11, "RPBE": 1.53, "ωB97M-V on a cluster": 1.29}, {"member": "OiPr", "note": "Its own record lists a doubt. Its step draws two distant sites together, and its energies may be far lower at a closer pair.", "r²SCAN+rVV10": 1.09, "HSE06-D3(BJ)": 1.16, "rev-vdW-DF2": 1.08, "RPBE": 1.41, "ωB97M-V on a cluster": 1.17}], "agreement": {"margin": 0.03, "all methods but RPBE and ωB97M-V on a cluster": {"on_each_member's_sign": {"agree": 2, "disagree": 0}, "on_each_pair's_order": {"agree": 0, "disagree": 0, "too_close_to_tell": 1}}, "all methods": {"on_each_member's_sign": {"agree": 2, "disagree": 0}, "on_each_pair's_order": {"agree": 0, "disagree": 0, "too_close_to_tell": 1}}, "HSE06-D3(BJ) against r²SCAN+rVV10": {"on_each_member's_sign": {"agree": 2, "disagree": 0}, "on_each_pair's_order": {"agree": 1, "disagree": 0}, "mean_difference": 0.08, "mean_absolute_difference_as_percent_of_the_mean_size": 7.1, "mean_absolute_difference_in_changes_between_members_as_percent_of_their_mean_size": 33.3}, "rev-vdW-DF2 against r²SCAN+rVV10": {"on_each_member's_sign": {"agree": 2, "disagree": 0}, "on_each_pair's_order": {"agree": 0, "disagree": 0, "too_close_to_tell": 1}, "mean_difference": -0.025, "mean_absolute_difference_as_percent_of_the_mean_size": 2.2, "mean_absolute_difference_in_changes_between_members_as_percent_of_their_mean_size": 50.0}, "RPBE against r²SCAN+rVV10": {"on_each_member's_sign": {"agree": 2, "disagree": 0}, "on_each_pair's_order": {"agree": 1, "disagree": 0}, "mean_difference": 0.35, "mean_absolute_difference_as_percent_of_the_mean_size": 31.2, "mean_absolute_difference_in_changes_between_members_as_percent_of_their_mean_size": 100.0}, "ωB97M-V on a cluster against r²SCAN+rVV10": {"on_each_member's_sign": {"agree": 2, "disagree": 0}, "on_each_pair's_order": {"agree": 1, "disagree": 0}, "mean_difference": 0.11, "mean_absolute_difference_as_percent_of_the_mean_size": 9.8, "mean_absolute_difference_in_changes_between_members_as_percent_of_their_mean_size": 100.0}}}, {"quantity": "the largest rise on the whole way from the reactants to the products, any desorption included, in eV", "methods_and_checks": ["Plane-wave PAW DFT on slabs in VASP 6.6.1, with no zero-point terms. A learned potential proposed the structures, r²SCAN+rVV10 converged them, and any other method is a single point on those. This sort of step missed our check against measurements. Against 4 measured apparent activation energies, of silanes with silica's OH and of water with Al–CH₃, with zero-point terms added, r²SCAN+rVV10 was off by 0.27 eV on average (31% of their mean size), and too low in 2. On the same structures the error was 0.26 eV (30%) in HSE06-D3(BJ), 0.28 eV (33%) in rev-vdW-DF2, 0.48 eV (56%) in RPBE. Of 5 differences over 0.3 eV between those cases, r²SCAN+rVV10 had the right sign in 3, and was off by 0.45 eV (55%) on average. One reference was measured in supercritical CO₂, and one is our slope through two measured rates. No barrier of a metal precursor, or on a nitride, was checked. As a rough test of energies, one molecule's ligand exchanges in r²SCAN+rVV10 released this share of a whole cycle's measured heat, which includes the film's condensation: 72% for Al₂O₃. These checks, and any counts of repeated searches, are from calculations in our DFT code, another code. On our DFT code's structures for 81 cases, VASP's barriers and energies differed from that code's by a mean 0.016 eV in r²SCAN+rVV10 (1.4% of their mean size), by 0.009 eV or less in HSE06-D3(BJ) and RPBE (under 1%), and by 0.031 eV in rev-vdW-DF2 (3%). In the 38 quickest of 64 cases that were repeated whole, r²SCAN+rVV10's values differed by a median 0.013 eV (1%). But three of those searches ended with another path or site, and had values up to fourfold, or 1.5 eV, apart. RPBE has no dispersion term, so can put a state that dispersion binds, as it does a large adsorbed molecule, far too high. The methods' agreement is therefore also counted without it. A value “on a cluster” is a hybrid's on the slab, corrected to the named method on a cluster that is cut from it, and so isn't independent of that hybrid's."], "members": [{"member": "NMe₂", "note": "Its own record lists a doubt. Its step draws two distant sites together, and its energies may be far lower at a closer pair.", "r²SCAN+rVV10": 1.15, "HSE06-D3(BJ)": 1.24, "rev-vdW-DF2": 1.11, "RPBE": 1.53, "ωB97M-V on a cluster": 1.29}, {"member": "OiPr", "note": "Its own record lists a doubt. Its step draws two distant sites together, and its energies may be far lower at a closer pair.", "r²SCAN+rVV10": 1.53, "HSE06-D3(BJ)": 1.51, "rev-vdW-DF2": 1.46, "RPBE": 1.41, "ωB97M-V on a cluster": 1.5}], "agreement": {"margin": 0.03, "all methods but RPBE and ωB97M-V on a cluster": {"on_each_member's_sign": {"agree": 2, "disagree": 0}, "on_each_pair's_order": {"agree": 1, "disagree": 0}}, "all methods": {"on_each_member's_sign": {"agree": 2, "disagree": 0}, "on_each_pair's_order": {"agree": 0, "disagree": 1}}, "HSE06-D3(BJ) against r²SCAN+rVV10": {"on_each_member's_sign": {"agree": 2, "disagree": 0}, "on_each_pair's_order": {"agree": 1, "disagree": 0}, "mean_difference": 0.035, "mean_absolute_difference_as_percent_of_the_mean_size": 4.1, "mean_absolute_difference_in_changes_between_members_as_percent_of_their_mean_size": 28.9}, "rev-vdW-DF2 against r²SCAN+rVV10": {"on_each_member's_sign": {"agree": 2, "disagree": 0}, "on_each_pair's_order": {"agree": 1, "disagree": 0}, "mean_difference": -0.055, "mean_absolute_difference_as_percent_of_the_mean_size": 4.1, "mean_absolute_difference_in_changes_between_members_as_percent_of_their_mean_size": 7.9}, "RPBE against r²SCAN+rVV10": {"on_each_member's_sign": {"agree": 2, "disagree": 0}, "on_each_pair's_order": {"agree": 0, "disagree": 1}, "mean_difference": 0.13, "mean_absolute_difference_as_percent_of_the_mean_size": 18.7, "mean_absolute_difference_in_changes_between_members_as_percent_of_their_mean_size": 131.6}, "ωB97M-V on a cluster against r²SCAN+rVV10": {"on_each_member's_sign": {"agree": 2, "disagree": 0}, "on_each_pair's_order": {"agree": 1, "disagree": 0}, "mean_difference": 0.055, "mean_absolute_difference_as_percent_of_the_mean_size": 6.3, "mean_absolute_difference_in_changes_between_members_as_percent_of_their_mean_size": 44.7}}}, {"quantity": "the reaction energy, in eV", "methods_and_checks": ["Plane-wave PAW DFT on slabs in VASP 6.6.1, with no zero-point terms. A learned potential proposed the structures, r²SCAN+rVV10 converged them, and any other method is a single point on those. This sort of step missed our check against measurements. Against 4 measured apparent activation energies, of silanes with silica's OH and of water with Al–CH₃, with zero-point terms added, r²SCAN+rVV10 was off by 0.27 eV on average (31% of their mean size), and too low in 2. On the same structures the error was 0.26 eV (30%) in HSE06-D3(BJ), 0.28 eV (33%) in rev-vdW-DF2, 0.48 eV (56%) in RPBE. Of 5 differences over 0.3 eV between those cases, r²SCAN+rVV10 had the right sign in 3, and was off by 0.45 eV (55%) on average. One reference was measured in supercritical CO₂, and one is our slope through two measured rates. No barrier of a metal precursor, or on a nitride, was checked. As a rough test of energies, one molecule's ligand exchanges in r²SCAN+rVV10 released this share of a whole cycle's measured heat, which includes the film's condensation: 72% for Al₂O₃. These checks, and any counts of repeated searches, are from calculations in our DFT code, another code. On our DFT code's structures for 81 cases, VASP's barriers and energies differed from that code's by a mean 0.016 eV in r²SCAN+rVV10 (1.4% of their mean size), by 0.009 eV or less in HSE06-D3(BJ) and RPBE (under 1%), and by 0.031 eV in rev-vdW-DF2 (3%). In the 38 quickest of 64 cases that were repeated whole, r²SCAN+rVV10's values differed by a median 0.013 eV (1%). But three of those searches ended with another path or site, and had values up to fourfold, or 1.5 eV, apart. RPBE has no dispersion term, so can put a state that dispersion binds, as it does a large adsorbed molecule, far too high. The methods' agreement is therefore also counted without it. A value “on a cluster” is a hybrid's on the slab, corrected to the named method on a cluster that is cut from it, and so isn't independent of that hybrid's."], "members": [{"member": "NMe₂", "note": "Its own record lists a doubt. Its step draws two distant sites together, and its energies may be far lower at a closer pair.", "r²SCAN+rVV10": 0.55, "HSE06-D3(BJ)": 0.49, "rev-vdW-DF2": 0.46, "RPBE": -0.16}, {"member": "OiPr", "note": "Its own record lists a doubt. Its step draws two distant sites together, and its energies may be far lower at a closer pair. In RPBE another of its products lies lower.", "r²SCAN+rVV10": 1.22, "HSE06-D3(BJ)": 1.19, "rev-vdW-DF2": 1.22, "RPBE": 1.13}], "agreement": {"margin": 0.03, "all methods but RPBE": {"on_each_member's_sign": {"agree": 2, "disagree": 0}, "on_each_pair's_order": {"agree": 1, "disagree": 0}}, "all methods": {"on_each_member's_sign": {"agree": 1, "disagree": 1}, "on_each_pair's_order": {"agree": 1, "disagree": 0}}, "HSE06-D3(BJ) against r²SCAN+rVV10": {"on_each_member's_sign": {"agree": 2, "disagree": 0}, "on_each_pair's_order": {"agree": 1, "disagree": 0}, "mean_difference": -0.045, "mean_absolute_difference_as_percent_of_the_mean_size": 5.1, "mean_absolute_difference_in_changes_between_members_as_percent_of_their_mean_size": 4.5}, "rev-vdW-DF2 against r²SCAN+rVV10": {"on_each_member's_sign": {"agree": 2, "disagree": 0}, "on_each_pair's_order": {"agree": 1, "disagree": 0}, "mean_difference": -0.045, "mean_absolute_difference_as_percent_of_the_mean_size": 5.1, "mean_absolute_difference_in_changes_between_members_as_percent_of_their_mean_size": 13.4}, "RPBE against r²SCAN+rVV10": {"on_each_member's_sign": {"agree": 1, "disagree": 1}, "on_each_pair's_order": {"agree": 1, "disagree": 0}, "mean_difference": -0.4, "mean_absolute_difference_as_percent_of_the_mean_size": 45.2, "mean_absolute_difference_in_changes_between_members_as_percent_of_their_mean_size": 92.5}}}]}